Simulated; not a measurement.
{"formula": "SrPtBi3", "space_group": "Pmn2_1", "property": "electric field gradients and quadrupole couplings", "method": {"name": "r²SCAN+rVV10", "program": "our DFT code", "known_error": "These runs use's own PAW data, which differ from the ground state's."}, "notes": ["Spin–orbit coupling is left out, which can move the gradients at and beside Pt and Bi. In our tests it moved some heavy elements' by next to nothing, and Bi's in Bi₂Se₃ by over half.", "We haven't compared a gradient at Pt with measurement, so the known error doesn't cover it."], "caution": "Some of these results are doubtful; see the notes after them.", "values": {"sites": {"Sr": {"Vzz_1e21_V_per_m2": -4.67, "asymmetry": 0.71, "isotope": "87Sr", "quadrupole_coupling_size_MHz": 34.5, "highest_NQR_line_MHz": 5.5}, "Pt": {"Vzz_1e21_V_per_m2": -6.35, "asymmetry": 0.53}, "Bi1": {"Vzz_1e21_V_per_m2": 69.1, "asymmetry": 0.08, "Vzz_axis": "at 77° to its shortest bond (to Pt)", "isotope": "209Bi", "quadrupole_coupling_size_MHz": 705, "highest_NQR_line_MHz": 117}, "Bi2": {"Vzz_1e21_V_per_m2": 29.8, "asymmetry": 0.63, "Vzz_axis": "at 75° to its shortest bond (to Pt)", "isotope": "209Bi", "quadrupole_coupling_size_MHz": 304, "highest_NQR_line_MHz": 49.0}}}, "structure": {"cell": {"a": 7.057, "b": 6.464, "c": 6.531}, "sites": [["Sr", "2a", 0, 0.174, 0], ["Pt", "2a", 0, 0.5956, 0.2664], ["Bi", "2a", 0, 0.8861, 0.569], ["Bi", "4b", 0.2423, 0.3136, 0.4644]], "relaxed_in": "r²SCAN+rVV10", "starting_structure": "a calculated one from the Alexandria database"}, "ground_state": {"method": "r²SCAN+rVV10", "program": "our DFT code", "energy_above_hull_meV_per_atom": 97, "magnetic_order": "none"}, "repeats": [{"of": "a calculation of field gradients", "report": ["Electric field gradients at Bi, by VASP in r²SCAN+rVV10, for the crystal at rest. Vzz is the tensor's principal value of largest size, in 10²¹ V/m², and η its asymmetry. C_Q is the size of eQVzz/h, for ²⁰⁹Bi, which has spin 9/2 and Q = −422 mb. Every atom is held where it was in our DFT code's calculation of the field gradients.", "Bi1: Vzz = +64.5 at 76° to its shortest bond (to Pt) and η = 0.07, so ²⁰⁹Bi has C_Q = 658 MHz and its highest NQR line at 110 MHz.", "Bi2: Vzz = +26.8 at 75° to its shortest bond (to Pt) and η = 0.61, so ²⁰⁹Bi has C_Q = 273 MHz and its highest NQR line at 44.2 MHz.", "Of these sites Bi1 counts, since its gradient is the largest.", "Vzz at other sites: Sr −5.03, Pt −5.85.", "Spin–orbit coupling is left out, which can move the gradients at and beside Pt and Bi.", "The number of sites follows from the structure, which the repeat holds, so it isn't checked.", "In our repeats of about 150 crystals, VASP's gradients of over 10²¹ V/m² at Os to Hg differed in size from those of our DFT code by a median 19%, and were the larger four times in five."]}], "notes_on_the_results": {"notes": ["The gradients are for atoms at rest. Vzz is the tensor's principal value of largest size. A coupling is the size of eQVzz/h, for the isotope's tabulated quadrupole moment Q (Stone, IAEA, INDC(NDS)-0833, 2021, and for Bi arXiv:2503.19488). A site's number counts its element's sites in the structure's order.", "By Löwdin's projections in our DFT code, Bi1's p orbital along the axis of Vzz holds 0.91 electrons, and the two across it 1.22 each on average; Bi2's p orbital along the axis of Vzz holds 0.99 electrons, and the two across it 1.12 each on average. These counts move charge from anions to cations, so they compare only between sites with like neighbours, and to about 0.03 electron. In our tests such counts followed large changes of a gradient, but not always those of about 10%.", "The gradient at Pt is what is left of large parts that cancel.", "At Sr and Pt, a coarser mesh of k-points may change the gradient by up to a quarter, or by 0.04 × 10²¹ V/m² where it is small."]}, "run_times": {"this_property": ["Our DFT code, r²SCAN+rVV10 single point with electric field gradients (10 atoms, 1,296 k-points): 2.9 min on 4 vCPUs (Intel Xeon).", "Our DFT code, r²SCAN+rVV10 single point with electric field gradients on a coarser k-mesh as a check (10 atoms, 640 k-points): 2.5 min on 4 vCPUs (Intel Xeon).", "Our DFT code, r²SCAN+rVV10 single point (10 atoms, 300 k-points): 24 s on 16 vCPUs (AMD EPYC).", "Together these used 28 vCPU-minutes."]}}